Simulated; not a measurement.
{"formula": "CaCo2P2", "space_group": "P-3m1", "property": "relaxed structure and formation energy", "method": {"name": "r²SCAN", "program": "dft", "known_error": "On compounds other than oxides and halides in our tests, it missed measured formation enthalpies by 0.06 eV per atom and volumes by 1.6% on average. Its competing phases and elements may have used any of our builds. Put on one zero, their energies agreed within 0.13 meV per atom in nine of ten, but about one magnetic run in fifty ended in another state."}, "notes": ["A learned potential took the relaxation's first steps, and DFT finished it. No distortion of lower symmetry was looked for, except any that an order of spins or orbitals brings, so the crystal may be unstable against one.", "The hull is built from a list of measured and predicted phases of these elements, in the same method. Most of those were relaxed by a learned potential and then loosely by DFT, which in a few left the potential's cell as it was.", "In our tests the cohesive energies of 22 transition metals missed by 0.4 eV per atom on average, and a compound carries its elements' errors in proportion.", "The states at the Fermi level are averaged over about 0.1 eV.", "The formation energy is relative to fcc Ca, ferromagnetic fcc Co (lower in r²SCAN than its usual form) and black P (measured enthalpies usually start from red P or else from white P, which lies higher).", "r²SCAN puts the magnetic metals Cr, Fe and Co too low in energy beside many of their compounds, so one that has been made can seem unstable, most of all where that element is among its competing phases. In our tests, the formation energies of CoSb, Co₂P, Zr₂Co, HfCo₂, FeGe, FeSi and Cr₃Si lay about 0.1 to 0.2 eV per atom above measured ones, but those of Pt's alloys with Cr or Fe (CrPt₃, FePt, FePt₃ and Fe₃Pt) lay about as far below."], "values": {"formation_energy_eV_per_atom": -0.763, "energy_above_hull_meV_per_atom": 95, "cohesive_energy_eV_per_atom": 4.42, "band_gap_eV": 0.0, "states_at_fermi_level_per_eV_per_atom": 0.68, "unenhanced_sommerfeld_coefficient_mJ_per_K2_per_mol_of_atoms": 1.61, "density_g_per_cm3": 4.69, "volume_Å3_per_atom": 15.57, "magnetic_order": "none", "dimensions_of_bonding": 3, "is_polar": false, "nearest_neighbours_Å": {"Co–P": 2.16, "Ca–P": 2.89}, "neighbours": {"Ca": "6 P at 2.89 Å [CaP₆ octahedron, angles 79 to 101°]", "Co": "4 P (1 at 2.16 and 3 at 2.19 Å) and 3 Co at 2.70 Å [CoP₄ tetrahedron, angles 104 to 115°]", "P": "4 Co (1 at 2.16 and 3 at 2.19 Å) and 3 Ca at 2.89 Å"}, "shortest_distances_of_other_pairs_Å": {"Ca–Co": 3.26, "Ca–Ca": 3.69}, "lowest_mixture_of_other_formulas": [{"formula": "Ca2Co6P5", "space_group": "I4/mmm", "share_of_atoms": 0.867, "formation_energy_eV_per_atom": -0.744, "structure_is_from": "OQMD"}, {"formula": "CaP", "space_group": "P-62m", "share_of_atoms": 0.133, "formation_energy_eV_per_atom": -1.283, "structure_is_from": "the Materials Project"}], "energy_above_that_mixture_meV_per_atom": 53}, "structure": {"cell": {"a": 3.694, "c": 6.59}, "sites": [["Ca", "1a", 0, 0, 0], ["Co", "2d", "1/3", "2/3", 0.3748], ["P", "2d", "1/3", "2/3", 0.7031]], "relaxed_in": "r²SCAN", "before_relaxation": {"source": "a calculated one from the Open Quantum Materials Database", "space_group": "P-3m1", "cell": {"a": 3.716, "c": 6.573}, "sites": [["Ca", "1a", 0, 0, 0], ["Co", "2d", "1/3", "2/3", 0.3734], ["P", "2d", "1/3", "2/3", 0.7048]]}}, "notes_on_the_results": {"notes": ["Through its 6 P, Ca shares edges with 6 Ca and 6 Co, and corners with 12 Co. Through its 4 P, Co shares edges with 3 Ca and 3 Co, and corners with 6 Ca and 6 Co (Co–P–Co 115°).", "The crystal lies 95 meV per atom above another structure of this formula, one from the Materials Project in space group I4/mmm. That structure has a formation energy of −0.858 eV per atom and 14.1 Å³ per atom, and is listed with 5 atoms in its primitive cell. On its own mesh of k-points, that structure's gap is zero in r²SCAN (a full calculation may find another magnetic order, and a gap that differs by about 1 eV). The Materials Project or the COD lists a sample in that space group.", "No lower state came from starting with parallel or opposed spins."]}, "run_times": {"relaxation_and_ground_state": ["The learned potential PET-OMat, first guess at the structure, which DFT may not use (5 atoms): 10 s on 4 vCPUs (AMD EPYC).", "r²SCAN single point, 10 runs: from 6 s (5 atoms, 450 k-points, light settings) to 19 s (10 atoms, 225 k-points, spin-polarised, light settings) on 4 vCPUs (Intel Xeon), summing to 2.2 min.", "r²SCAN single point, 2 runs (10 atoms, 288 k-points, spin-polarised, light settings): 7 to 16 s each on 16 vCPUs.", "r²SCAN relaxation (5 atoms, 576 k-points, 6 steps): 18 s on 4 vCPUs (Intel Xeon).", "r²SCAN single point with band energies (5 atoms, 648 k-points, bands at 323 k-points): 16 s on 4 vCPUs (Intel Xeon).", "Together these used 18 vCPU-minutes."]}}